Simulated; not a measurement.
{"formula": "C10H6Br2O2S3", "space_group": "P-1", "property": "effective masses", "method": {"name": "r²SCAN+rVV10 without spin–orbit coupling or phonons, as the bare bands' conductivity masses, averaged over each edge's carriers at 300 K", "program": "The DFT code and BoltzTraP2 26.3.1"}, "notes": ["A carrier's mass is the harmonic mean over directions.", "The distance to the next band is the least at one k-point, among the states within 0.1 eV of the edge.", "A density-of-states mass gives the effective density of states at 300 K, and can lie under the conductivity mass where a band isn't parabolic.", "Coordinates of k are in the reciprocal axes of the conventional cell.", "The remaining notes are on the crystal's structure and ground state.", "In a crystal of molecules, the gap in r²SCAN+rVV10 was typically 35 to 45% narrower than by G₀W₀ in our tests."], "values": {"electron_mass_mₑ": 4.6, "electron_masses_by_direction_mₑ": {"at 23° from [11−1]": 2.4, "at 9° from [1−10]": 5.4, "at 25° from [111]": 19}, "electron_density_of_states_mass_mₑ": 6.3, "effective_density_of_conduction_states_at_300_K_per_cm3": 4e+20, "conduction_bottom_at": "near k = (0.38, −0.21, 0.2)", "distance_to_the_next_conduction_band_eV": 0.02, "hole_mass_mₑ": 9.6, "hole_masses_by_direction_mₑ": {"at 18° from a": 6.8, "at 17° from c": 8.1, "at 6° from the normal to the ac plane": 23}, "hole_density_of_states_mass_mₑ": 7.1, "effective_density_of_valence_states_at_300_K_per_cm3": 4.7e+20, "valence_top_at": "near k = (−0.44, 0.23, 0.03)", "distance_to_the_next_valence_band_eV": 0.05}, "structure": {"cell": {"a": 5.749, "b": 10.478, "c": 10.856, "alpha": 73.03, "beta": 88.05, "gamma": 79.47}, "sites": [["C", "2i", 0.0129, 0.2881, 0.1696], ["C", "2i", 0.0512, 0.4852, 0.7055], ["C", "2i", 0.0607, 0.7268, 0.6945], ["C", "2i", 0.0763, 0.2404, 0.8083], ["C", "2i", 0.0978, 0.6185, 0.643], ["C", "2i", 0.1297, 0.6866, 0.1623], ["C", "2i", 0.145, 0.5453, 0.2225], ["C", "2i", 0.1415, 0.8425, 0.613], ["C", "2i", 0.2393, 0.8194, 0.5033], ["C", "2i", 0.3514, 0.4376, 0.2202], ["H", "2i", 0.0152, 0.1952, 0.1427], ["H", "2i", 0.1044, 0.6279, 0.897], ["H", "2i", 0.1364, 0.936, 0.637], ["H", "2i", 0.2658, 0.7312, 0.1025], ["H", "2i", 0.3982, 0.3681, 0.3164], ["H", "2i", 0.5053, 0.4792, 0.176], ["O", "2i", 0.2879, 0.4071, 0.9904], ["O", "2i", 0.4831, 0.2074, 0.1628], ["S", "2i", 0.23, 0.6589, 0.4949], ["S", "2i", 0.2532, 0.3405, 0.7095], ["S", "2i", 0.3038, 0.329, 0.1251], ["Br", "2i", 0.1847, 0.0533, 0.8628], ["Br", "2i", 0.3754, 0.9387, 0.3702]], "relaxed_in": "r²SCAN+rVV10", "starting_structure": "a measured one from the Crystallography Open Database"}, "ground_state": {"method": "r²SCAN+rVV10", "program": "dft", "energy_above_hull_meV_per_atom": 294, "magnetic_order": "none"}, "notes_on_the_results": {"on_the_method": {"known_error": "We have no test on crystals of molecules or on bands as narrow as its electrons' and holes', whose masses depend strongly on the functional, and whose real carriers often hop as small polarons."}}, "run_times": {"this_property": ["r²SCAN+rVV10 single point with band energies, 6 runs (46 atoms, 16 k-points): from 10 s (bands at 2 k-points) to 57 s (bands at 320 k-points) on 16 vCPUs (AMD EPYC), summing to 3.7 min.", "BoltzTraP2, band interpolation and Boltzmann transport (46 atoms, 4 bands, 557 irreducible k-points): 4 s on 4 vCPUs (Intel Xeon).", "Together these used 59 vCPU-minutes."]}}